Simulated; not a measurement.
{"formula": "Y2RhTe", "space_group": "R3m", "property": "electric field gradients and quadrupole couplings", "method": {"name": "r²SCAN+rVV10", "program": "dft", "known_error": "In our tests on 74 crystals, 83 quadrupole couplings of various elements lay typically 10% from the measured ones, and within 25% four times in five, though small ones can be far off."}, "notes": ["The gradients are for atoms at rest. Vzz is the tensor's principal value of largest size. A site's number counts its element's sites in the structure's order.", "Spin–orbit coupling is left out, which can move the gradients at and beside Te. In our tests it moved some heavy elements' by next to nothing, and Bi's in Bi₂Se₃ by over half."], "caution": "Some of these results are doubtful; see the notes after them.", "structure": {"cell": {"a": 4.109, "c": 21.525}, "sites": [["Y", "3a", 0, 0, 0], ["Y", "3a", 0, 0, 0.1952], ["Rh", "3a", 0, 0, 0.5953], ["Te", "3a", 0, 0, 0.4319]], "relaxed_in": "r²SCAN+rVV10", "starting_structure": "a calculated one from the Alexandria database"}, "values": {"sites": {"Y1": {"Vzz_1e21_V_per_m2": -2.77, "asymmetry": 0.0}, "Y2": {"Vzz_1e21_V_per_m2": -3.15, "asymmetry": 0.0}, "Rh": {"Vzz_1e21_V_per_m2": 1.08, "asymmetry": 0.0, "Vzz_axis": "along c"}, "Te": {"Vzz_1e21_V_per_m2": 14.6, "asymmetry": 0.0}}}, "ground_state": {"method": "r²SCAN+rVV10", "program": "dft", "energy_above_hull_meV_per_atom": 105, "magnetic_order": "none"}, "notes_on_the_results": {"notes": ["At Rh, a coarser mesh of k-points changes the gradient by 13%.", "By Löwdin's projections, Rh's d orbitals hold 8.58 electrons, and dxy + dx²−y² − (dxz + dyz)/2 − dz² is −0.04, with z along the axis of Vzz. These counts move charge from anions to cations, so they compare only between sites with like neighbours, and to about 0.03 electron. A positive imbalance makes Vzz more positive, but uneven p orbitals, which aren't counted, often outweigh it.", "At Y1, Y2 and Te, a coarser mesh of k-points may change the gradient by up to a quarter, or by 0.04 × 10²¹ V/m² where it is small."]}, "run_times": {"this_property": ["r²SCAN+rVV10 single point with electric field gradients, 2 runs (4 atoms): 16 s (4,000 k-points) and 50 s (10,800 k-points) on 16 vCPUs (Intel Xeon).", "r²SCAN+rVV10 single point (4 atoms, 2,048 k-points): 56 s on 4 vCPUs (Intel Xeon).", "Together these used 21 vCPU-minutes."]}}